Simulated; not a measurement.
{"formula": "Ba6N3Br2Cl", "space_group": "P-3m1", "property": "Bader charges", "method": {"name": "r²SCAN+rVV10, with Bader's analysis of the density", "program": "our DFT code", "known_error": "In our tests on over 100 crystals, our DFT code's and VASP's mean charges of an element differed by 0.01 e in the median, and by about 0.3 e at most, in perchlorates, where our DFT code's match a calculation with all the electrons."}, "notes": ["A Bader charge is not an oxidation state: in a salt it's usually smaller, and in an alloy it also counts how the atoms share the space.", "Our own script averages the atoms' charges, and gives any maximum of the density on a bond between two like atoms of a non-metal or metalloid to those atoms.", "The remaining notes are on the crystal's structure and ground state.", "The gap in r²SCAN+rVV10 is typically 20 to 30% too narrow, by our tests."], "structure": {"cell": {"a": 4.098, "c": 23.329}, "sites": [["Ba", "2c", 0, 0, 0.2753], ["Ba", "2d", "1/3", "2/3", 0.0628], ["Ba", "2d", "1/3", "2/3", 0.599], ["N", "1a", 0, 0, 0], ["N", "2d", "1/3", "2/3", 0.3382], ["Br", "2d", "1/3", "2/3", 0.831], ["Cl", "1b", 0, 0, 0.5]], "relaxed_in": "r²SCAN+rVV10", "starting_structure": "a calculated one from the Materials Project"}, "values": {"mean_charges_e": {"Ba": 1.35, "N": -1.86, "Br": -0.82, "Cl": -0.85}, "mean_basin_volumes_Å3": {"Ba": 27.6, "N": 21.6, "Br": 38.0, "Cl": 33.2}}, "ground_state": {"method": "r²SCAN+rVV10", "program": "our DFT code", "energy_above_hull_meV_per_atom": 5, "magnetic_order": "none"}, "run_times": {"this_property": ["Our DFT code, r²SCAN+rVV10 single point with Bader charges (12 atoms, 144 k-points): 44 s on 4 vCPUs (Intel Xeon)."]}}